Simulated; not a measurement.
{"formula": "InBi", "space_group": "Fm-3m", "property": "optical response and colour of a metal", "method": {"name": "r²SCAN+rVV10", "program": "dft", "known_error": "In our tests on 21 metals, its reflectance near 633 nm missed the measured one by 4 percentage points in the median, but by 19 to 28 in copper, TiN and AuAl₂, and in an earlier test by 38 in VN."}, "notes": ["The spectrum is that of independent particles, without local fields or spin–orbit coupling. The free electrons' damping isn't calculated, but taken as 0.1 eV. The transitions between bands are smeared by 0.1 eV, and their lifetimes, which would smooth peaks and dips, are left out.", "A reflectance is a flat surface's at normal incidence, and the colour is that of its mirror reflection in daylight. They and ε are means over polarisations. The film is free-standing and has that mean ε, and the sunlight is AM1.5G. The sphere is far smaller than the wavelength, and a value for a range is a mean over photon energy.", "The lowest plasmon is taken as the first energy at which ε₁ rises through zero with an ε₂ under 2, or under 5 if that zero is sharp. The strongest peak of energy loss can lie far higher. Over 8 eV ε₁ often grazes zero, so the plasmon can be many eV wide, and another zero could have counted. Its energy hasn't been tested against measurement."], "caution": "The crystal's structure or ground state is in some doubt; see the notes after the results.", "values": {"unscreened_plasma_energy_of_free_electrons_eV": 8.26, "lowest_plasmon_eV": 13.27, "interband_onset_eV": null, "reflectance_percent": {"450 nm": 82, "550 nm": 84, "633 nm": 83, "650 nm": 83}, "permittivity_at_633_nm": {"ε1": -33, "ε2": 23}, "interband_ε2": {"0.5 eV": 31, "0.75 eV": 7.0, "1 eV": 3.5, "1.25 eV": 44, "1.5 eV": 63, "2 eV": 21, "3 eV": 5.9, "5 eV": 3.2}, "plasmonic_quality_−ε1/ε2_at_633_nm": 1.4, "colour_CIELAB": {"L*": 93, "a*": -1, "b*": 1, "C*": 1}, "sunlight_absorbed_by_an_opaque_piece_percent": 19, "daylight_through_a_10_nm_film_percent": 16, "absorption_of_a_small_sphere_in_water_um2_per_um3": {"400 to 700 nm": 7.3, "700 to 1350 nm": 2.6}, "mean_interband_ε2_from_800_to_2500_nm": 26}, "structure": {"cell": {"a": 6.219}, "sites": [["In", "4a", 0, 0, 0], ["Bi", "4b", 0.5, 0.5, 0.5]], "relaxed_in": "r²SCAN+rVV10", "starting_structure": "a calculated one from the Alexandria database"}, "ground_state": {"method": "r²SCAN+rVV10", "program": "dft", "energy_above_hull_meV_per_atom": 60, "magnetic_order": "none"}, "notes_on_the_results": {"notes": ["The mean ε₁ first rises through zero at 1.14 eV, but with an ε₂ of 16 that is too damped to count as a plasmon. The lowest zero that is sharp, or has little loss, is the plasmon at 13.27 eV.", "Up to 8 eV, the mean ε₂ of the transitions between bands has local peaks of 68 at 1.4 eV and 5.6 at 5.9 eV. It is already over 1 at 0.3 eV, the lowest energy that is looked at, so no onset is given. A clear window, in which it stays under 1 just above the plasmon, is looked for only where the plasmon lies under 5 eV.", "Between 0.5 and 5 eV, a small sphere of it in water absorbs with its most prominent peak at 4.64 eV, where its cross-section for each volume is 273 μm² per μm³ and ε is −3.4 + 1.8i. The sphere's plasmon needs ε₁ near −3.5 and a small ε₂.", "The remaining notes are on the crystal's structure and ground state.", "The crystal's relaxation began in space group Imm2 with 6 atoms in the primitive cell, and ended within 0.03 Å of the higher symmetry of space group Fm-3m.", "The crystal lies 60 meV per atom above another structure of this formula, one from the Materials Project in space group F-43m.", "Another structure of this formula, a measured one (COD 9008957) in space group P4/nmm, lies 47 meV per atom below the crystal.", "Spin–orbit coupling takes the ground state's density of states at the Fermi level from 0.61 to 0.46 per eV per atom."]}, "run_times": {"this_property": ["r²SCAN+rVV10 single point with independent-particle optics (2 atoms, 1,024 k-points, 33 bands, k·p interpolation between the k-points): 15 s on 4 vCPUs (Intel Xeon)."]}}